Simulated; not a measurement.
{"formula": "CaMg3GeN4", "space_group": "Cm", "property": "point defect", "of": {"defect": "C on N's site", "site": ["N", "2a", 0.1395, 0, 0.5378]}, "method": {"name": "HSE06 supercell at one k-point, with the atoms held where r²SCAN left them after a search in PBEsol, and corrected for its size", "program": "VASP 6.6.1, with our DFT code for the band gap and the permittivities, and pydefect 0.10.1 for the correction"}, "notes": ["The remaining notes are on the crystal's structure and ground state.", "The gap in r²SCAN is typically 20 to 30% too narrow, by our tests."], "caution": "Some of these results are doubtful; see the notes after them.", "values": {"stable_charges": null, "transition_levels": null}, "structure": {"cell": {"a": 11.378, "b": 3.296, "c": 8.249, "beta": 131.99}, "sites": [["Ca", "2a", 0, 0, 0], ["Mg", "2a", 0.1413, 0, 0.7886], ["Mg", "2a", 0.3381, 0, 0.5367], ["Mg", "2a", 0.7895, 0, 0.152], ["Ge", "2a", 0.5856, 0, 0.3785], ["N", "2a", 0.1395, 0, 0.5378], ["N", "2a", 0.3815, 0, 0.1127], ["N", "2a", 0.5566, 0, 0.8377], ["N", "2a", 0.7257, 0, 0.333]], "relaxed_in": "r²SCAN", "starting_structure": "a calculated one, made by putting other elements into a structure from the Materials Project or the Crystallography Open Database and relaxing it with the learned potential PET-OMat"}, "ground_state": {"method": "r²SCAN", "program": "our DFT code", "energy_above_hull_meV_per_atom": 47, "magnetic_order": "none"}, "notes_on_the_results": {"notes": ["Charges from +1 to −1 were calculated, in a supercell of 72 atoms whose images lie 10.6 Å apart. There, at one mean-value k-point, away from Γ, VASP relaxed ten defect structures with PBEsol, and then, with r²SCAN, the best at each charge that the defect held. A relaxation stops, often at its first step in the second functional, once it is predicted to gain under 4 meV more in the first or 8 meV in the second, and that gain is counted. One that runs out of steps may have up to 50 meV left. The size correction (after Kumagai and Oba) uses a static permittivity of 10.5 to 15.8 by axis. Of three sites it is on the one that is lowest at a charge of −1, by 0.87 and 1.08 eV in PBEsol. Its other charges were started only there, and on another site its levels may differ. Of the four sites that N has, only three were calculated.", "VASP then ran HSE06 on three of the defect's structures and on the perfect cell, with the atoms held. Those are the states that were stable in r²SCAN or might become so, and the hybrid hasn't tested any other charge. The valence-band top is the perfect cell's highest level, moved by r²SCAN's step from its k-point to the true top, and the gap of 2.3 eV is HSE06's by our DFT code.", "Its levels in HSE06 aren't settled, since not every run finished soundly.", "Counting from the valence-band top, the study from r²SCAN's energies, in the same gap, has (+1/0) at 0.01 eV; (0/−1) at 1.05 eV.", "These further numbers aren't settled. By HSE06's own states, at 0 and −1, (0/−1) lies 0.92 eV above the valence-band top.", "The remaining notes are on the crystal's structure and ground state.", "The crystal lies 47 meV per atom above another structure of this formula, one built by analogy with a form of CaMg₃SiN₄, in space group I4_1/a."], "on_the_method": {"known_error": "Only two deep acceptors' levels were checked, which were 0.06 and 0.13 eV deeper than measured."}}, "run_times": {"this_property": ["Our DFT code, r²SCAN single point (9 atoms, 81 k-points): 13 s on 4 vCPUs (Intel Xeon).", "Our DFT code, HSE06 single point with band energies (9 atoms, 81 k-points, bands at 2 k-points): 62 s on 16 vCPUs (Intel Xeon).", "Our DFT code, r²SCAN single point with band energies (9 atoms, 192 k-points, bands at 4 k-points): 18 s on 4 vCPUs (Intel Xeon).", "Our DFT code, r²SCAN DFPT Γ-point phonons, permittivity and Born charges with their ground state (9 atoms, 144 k-points, further k-points of its own for the field's response): 4.3 min on 4 vCPUs (Intel Xeon Platinum 8259CL).", "pydefect, finite-size charge corrections, 11 runs: 2 to 3 s each on 4 vCPUs, summing to 24 s.", "Its runs, timed or not, include those on the perfect crystal, and the semilocal search for the defect's structures."]}}